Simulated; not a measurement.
{"formula": "Ni5PdZn6", "space_group": "Cmmm", "property": "plasma frequency and Fermi velocity", "method": {"name": "r²SCAN", "program": "The DFT code and BoltzTraP2 26.3.1", "known_error": "In our tests on 28 metals, its plasma frequencies missed the measured ones by 13% in the median and were mostly too high, most of all in the magnets Fe and FeSn, at 1.7 and 2.6 times the measured."}, "notes": ["BoltzTraP2 interpolated the bands from 1576 irreducible k-points. The sums over the Fermi surface are at 300 K, without spin–orbit coupling. The plasma frequency is Drude's, unscreened. All electrons are taken to have one mean free path λ, which isn't calculated. Correlations that make electrons heavier are left out."], "structure": {"cell": {"a": 3.848, "b": 11.57, "c": 6.463}, "sites": [["Ni", "2a", 0, 0, 0], ["Ni", "4i", 0, 0.3337, 0], ["Ni", "4j", 0, 0.3298, 0.5], ["Pd", "2d", 0, 0, 0.5], ["Zn", "4l", 0, 0.5, 0.2401], ["Zn", "8n", 0, 0.1696, 0.2445]], "relaxed_in": "r²SCAN", "starting_structure": "a calculated one from the Alexandria database"}, "values": {"plasma_frequency_eV": 6.17, "rms_fermi_velocity_1e5_m_per_s": 8.19, "resistivity_times_mean_free_path_1e-16_ohm_m2": 10.9, "lowest_plasma_frequency_eV": 5.2, "highest_plasma_frequency_eV": 7.65, "resistivity_times_mean_free_path_along_best_axis_1e-16_ohm_m2": 7.11, "resistivity_times_mean_free_path_along_worst_axis_1e-16_ohm_m2": 15.1}, "ground_state": {"method": "r²SCAN", "program": "dft", "energy_above_hull_meV_per_atom": 17, "magnetic_order": "none"}, "notes_on_the_results": {"notes": ["The plasma frequency is 7.65 eV along c, 5.37 along b and 5.20 along a, with a root mean square of 6.17. On their own k-mesh, these sums have 0.26 states per eV and atom at the Fermi level.", "The resistivity times λ is 7.11 × 10⁻¹⁶ Ω m² along c, 14.6 along b and 15.1 along a, with a harmonic mean of 10.9."]}, "run_times": {"this_property": ["r²SCAN single point with band energies, 8 runs (12 atoms, 288 k-points): from 8 s (bands at 99 k-points) to 31 s (bands at 788 k-points) on 16 vCPUs (AMD EPYC), summing to 2.8 min.", "BoltzTraP2, band interpolation and Boltzmann transport, 4 runs (12 atoms, 8 bands): from 12 s (605 irreducible k-points) to 21 s (1,576 irreducible k-points) on 4 vCPUs (AMD EPYC), summing to 60 s.", "Together these used 49 vCPU-minutes."]}}